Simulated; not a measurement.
{"material": "amorphous SiO₂/largely crystalline HfO₂ with an oxide layer of 75% Sr and 25% Ta", "family": "dipole layers between amorphous silica and largely crystalline hafnia", "design": {"dopant": "Sr", "codopant": "Ta", "share": 25}, "added_cations_1e14_per_cm2": {"Sr": 5.44, "Ta": 1.81}, "method": "Learned potentials made this structure. NEP89 quenched the two films, and PET-MAD relaxed them, and then, with every mass set to 25 u, melted the middle of the stack at 5000 K, held it at 3200 K for 4.5 ps, cooled it to 1400 K in 9 ps and then to 100 K, and relaxed it. r²SCAN at 500 eV (PAW, Γ point, dipole correction) then relaxed it for up to 12 steps, towards 0.12 eV/Å. Atoms tagged 0 stayed where the potentials put them, and those tagged 2 moved as one body. The undoped stacks' and crystalline oxides' values were calculated beforehand in the DFT code, with the same PAW files. A threshold shift is the vacuum step of a blank, which is the same stack with a layer of HfO₂, less this stack's.", "check_against_measurements": "This method missed its check: for six elements, differences between mean shifts were 0.32 V off, where 0.25 was allowed and predicting no change gives 0.44. That supports a large change's direction, and not its size. The other quantities are unchecked. Measured with Sr alone, in other stacks: the most negative of five caps of unknown dose (Kirsch et al., Applied Physics Letters, 2008), whose shifts were 0.25 to 0.6 V in size (Sivasubramani et al., VLSI Symposium 2007).", "limits": "There is no silicon channel, gate metal or fixed charge, and the layer was put at the interface by hand. The potentials have no explicit long-range electrostatics. PET-MAD's energies favour large dipoles more than r²SCAN's do, so it probably exaggerates differences between layers. The slab's free faces can set its gap. The melt's height is fixed by an assumed volume for each oxide, which the added thickness mostly repeats.", "note": "This is one small glass. Its step scatters from glass to glass by 0.6 to 1.2 V, depending on the layer, so only the mean of many is a prediction. A state's shares are as the DFT code divides it among the atoms, and another division would give other shares.", "zero_of_the_shifts": "The blank only adds HfO₂ to HfO₂, which should shift nothing, yet its vacuum step lies 0.26 ± 0.05 V from that of the stack with no layer, for an unknown cause. So the zero of these shifts is unsure by about that much, and those from the blank were mostly more negative than the measured ones.", "threshold_shift_of_all_cells_V": {"mean": -0.908, "standard_error": 0.078, "cells": 128, "mean_from_the_stack_with_no_layer": -0.643}, "r2SCAN": {"vacuum_step_hafnia_less_silica_eV": 0.033, "slab_gap_eV": 4.025, "highest_filled_state_shares": {"O": 0.95, "Si": 0.0, "Hf": 0.05, "Sr": 0.0, "Ta": 0.0}, "lowest_empty_state_shares": {"O": 0.68, "Si": 0.26, "Hf": 0.0, "Sr": 0.06, "Ta": 0.0}, "threshold_shift_V": -1.977, "largest_force_left_eV_per_angstrom": 0.065, "dopants": {"Sr": {"effective_coordination_number": 5.33, "oxygen_bond_angstrom": 2.512, "share_of_its_oxygens_on_Si": 0.61, "share_of_its_oxygens_on_Hf": 0.43}, "Ta": {"effective_coordination_number": 4.37, "oxygen_bond_angstrom": 1.896, "share_of_its_oxygens_on_Si": 0.4, "share_of_its_oxygens_on_Hf": 0.4}}, "Si_O_Si_bridges": 41, "oxygens_on_one_Si": 14, "O_O_bonds": 0}, "structure_from_the_learned_potentials": {"cell_angstrom": [10.5, 10.5, 29.0], "elements": "O O O O O Si Si O Si Si Si Si O O O O O O Si O O O Si O Si Si O Si Si O O O O O O Si O O O O Si O O O O Si Si Si O O O Si Si Si O O O O O O O Si O O O Si O O Si Si O O Hf Hf O Hf Hf O Hf O O O O O Hf O O O O Hf O O Hf Hf Hf Hf Hf O Hf O O Hf Hf O O O O O O O O Hf O O Hf O Hf O O O O O Hf O O Hf O O O O O Hf O O O O Hf O Hf O O O Hf O Sr Ta O Ta O Sr O O Sr O O O O O O Sr Sr O Sr", "tags": "1110001010101101001111000100110001011100111010110101001111011100011100002121211222111211111221211111222121112222222222212111111221222111211212221111111111111111111", "positions_angstrom": [[7.045, 0.522, 9.542], [1.279, 7.931, 9.492], [10.322, 8.894, 12.26], [3.056, 2.138, 5.17], [9.836, 2.84, 7.462], [6.588, 8.017, 8.419], [9.516, 7.487, 12.529], [6.633, 6.939, 7.215], [2.39, 9.107, 9.781], [5.746, 5.693, 6.727], [6.825, 1.821, 10.527], [9.728, 3.36, 5.908], [9.315, 10.055, 10.335], [3.618, 8.532, 13.484], [7.892, 8.933, 8.265], [2.57, 2.577, 11.331], [4.562, 0.267, 6.337], [6.863, 2.815, 7.402], [7.4, 6.518, 16.552], [0.2, 1.203, 11.986], [8.189, 2.551, 10.687], [6.447, 7.307, 9.83], [1.737, 2.535, 6.003], [1.404, 1.349, 7.08], [3.181, 6.99, 6.583], [1.864, 6.486, 9.162], [0.522, 5.616, 8.412], [4.098, 9.515, 7.204], [0.064, 10.194, 11.348], [5.3, 7.064, 12.173], [2.936, 9.624, 8.355], [5.341, 8.984, 8.093], [10.031, 4.957, 6.033], [1.52, 10.163, 10.595], [1.696, 6.51, 6.181], [1.043, 2.321, 11.06], [3.542, 8.499, 10.746], [1.704, 5.226, 13.2], [3.284, 7.019, 8.217], [5.412, 4.876, 8.088], [4.426, 8.448, 12.104], [0.57, 1.953, 9.51], [6.798, 5.135, 11.28], [1.871, 3.975, 6.772], [6.068, 1.604, 12.022], [6.883, 3.196, 5.808], [1.031, 5.24, 11.747], [2.331, 4.557, 14.627], [3.531, 8.483, 6.081], [0.318, 3.832, 11.32], [0.426, 2.668, 5.048], [6.685, 6.709, 11.338], [5.512, 3.273, 8.203], [0.095, 1.511, 8.035], [10.306, 6.3, 11.596], [7.051, 7.93, 15.758], [2.151, 5.636, 10.534], [8.892, 5.94, 16.518], [6.562, 4.777, 5.678], [1.182, 10.037, 14.3], [9.539, 7.158, 14.047], [8.406, 10.258, 9.04], [9.449, 0.382, 7.937], [4.343, 6.039, 6.002], [8.344, 2.953, 5.2], [5.694, 0.384, 13.089], [5.642, 2.76, 9.736], [8.012, 7.488, 11.864], [0.892, 5.282, 6.873], [4.426, 1.811, 5.961], [4.299, 2.592, 7.384], [5.72, 2.302, 5.112], [7.421, 1.807, 23.522], [0.435, 2.808, 19.774], [2.168, 0.663, 23.942], [0.462, 8.075, 19.765], [3.92, 1.813, 23.522], [5.672, 1.723, 20.142], [9.187, 0.257, 18.565], [2.165, 5.917, 23.95], [0.418, 3.066, 21.943], [9.168, 8.356, 23.891], [7.448, 4.254, 18.433], [0.435, 9.41, 18.232], [3.92, 2.837, 19.82], [5.673, 0.663, 23.945], [2.158, 1.665, 19.942], [3.949, 4.118, 18.181], [0.366, 1.427, 18.109], [7.456, 2.819, 19.843], [5.734, 0.224, 16.533], [0.416, 5.592, 22.135], [3.916, 7.067, 23.52], [2.218, 0.221, 18.464], [9.169, 9.724, 22.413], [5.623, 5.431, 18.595], [7.409, 8.113, 19.807], [5.598, 4.224, 20.268], [9.264, 5.424, 18.557], [5.764, 9.463, 20.278], [9.166, 5.915, 23.952], [0.417, 1.81, 23.523], [5.669, 9.728, 22.417], [9.23, 1.683, 20.052], [5.668, 5.919, 23.949], [5.672, 6.931, 20.032], [9.127, 9.472, 20.206], [2.202, 4.228, 20.187], [7.42, 0.342, 22.124], [5.667, 3.105, 23.897], [9.169, 3.101, 23.905], [2.167, 9.73, 22.413], [2.165, 8.358, 23.886], [0.417, 8.318, 21.933], [7.419, 7.064, 23.522], [0.417, 0.345, 22.127], [9.168, 4.474, 22.43], [7.427, 3.064, 21.944], [5.664, 8.359, 23.892], [7.431, 1.4, 18.358], [3.919, 8.319, 21.933], [0.417, 4.178, 18.269], [2.192, 5.466, 18.458], [3.936, 6.636, 18.17], [2.776, 8.444, 15.963], [5.656, 0.279, 18.686], [2.133, 5.576, 15.908], [7.423, 8.314, 21.935], [3.917, 5.591, 22.136], [2.129, 9.442, 20.234], [3.921, 0.345, 22.129], [5.668, 4.479, 22.427], [2.17, 3.104, 23.897], [7.388, 9.392, 18.142], [9.233, 4.199, 20.284], [4.011, 1.48, 18.281], [0.416, 7.066, 23.519], [9.16, 6.946, 19.926], [3.904, 8.032, 19.793], [9.167, 0.658, 23.943], [0.498, 6.674, 18.188], [7.42, 5.591, 22.136], [2.165, 4.477, 22.426], [3.92, 3.067, 21.94], [4.322, 6.742, 15.297], [2.866, 9.892, 14.87], [4.381, 0.686, 14.013], [7.225, 9.846, 15.929], [3.948, 9.475, 18.419], [4.144, 2.471, 16.008], [7.298, 6.801, 18.187], [5.494, 9.655, 12.06], [8.817, 4.585, 10.019], [1.819, 3.097, 14.972], [6.103, 5.562, 16.425], [6.926, 10.476, 14.131], [2.517, 0.604, 16.366], [2.187, 6.894, 19.975], [3.936, 4.473, 14.293], [4.483, 3.887, 11.905], [0.302, 1.458, 15.497], [8.885, 0.067, 16.344], [0.439, 7.505, 15.848]]}, "structure_after_r2SCAN": {"cell_angstrom": [10.5, 10.5, 29.0], "elements": "O O O O O Si Si O Si Si Si Si O O O O O O Si O O O Si O Si Si O Si Si O O O O O O Si O O O O Si O O O O Si Si Si O O O Si Si Si O O O O O O O Si O O O Si O O Si Si O O Hf Hf O Hf Hf O Hf O O O O O Hf O O O O Hf O O Hf Hf Hf Hf Hf O Hf O O Hf Hf O O O O O O O O Hf O O Hf O Hf O O O O O Hf O O Hf O O O O O Hf O O O O Hf O Hf O O O Hf O Sr Ta O Ta O Sr O O Sr O O O O O O Sr Sr O Sr", "tags": "1110001010101101001111000100110001011100111010110101001111011100011100002121211222111211111221211111222121112222222222212111111221222111211212221111111111111111111", "positions_angstrom": [[7.05, 0.529, 9.476], [1.28, 7.928, 9.472], [10.368, 8.898, 12.201], [3.056, 2.138, 5.17], [9.836, 2.84, 7.462], [6.588, 8.017, 8.419], [9.599, 7.472, 12.411], [6.633, 6.939, 7.215], [2.399, 9.096, 9.77], [5.746, 5.693, 6.727], [6.916, 1.865, 10.413], [9.728, 3.36, 5.908], [9.325, 10.1, 10.336], [3.762, 8.596, 13.338], [7.892, 8.933, 8.265], [2.62, 2.565, 11.283], [4.562, 0.267, 6.337], [6.863, 2.815, 7.402], [7.699, 6.534, 16.182], [0.233, 1.234, 11.959], [8.291, 2.585, 10.417], [6.462, 7.255, 9.792], [1.737, 2.535, 6.003], [1.404, 1.349, 7.08], [3.181, 6.99, 6.583], [1.884, 6.492, 9.138], [0.522, 5.616, 8.412], [4.098, 9.515, 7.204], [0.095, 10.219, 11.331], [5.407, 7.099, 12.125], [2.936, 9.624, 8.355], [5.341, 8.984, 8.093], [10.031, 4.957, 6.033], [1.55, 10.168, 10.582], [1.696, 6.51, 6.181], [1.088, 2.337, 11.026], [3.578, 8.444, 10.664], [1.824, 5.351, 13.104], [3.284, 7.019, 8.217], [5.412, 4.876, 8.088], [4.543, 8.479, 11.961], [0.607, 1.963, 9.489], [6.864, 5.106, 11.251], [1.871, 3.975, 6.772], [6.255, 1.66, 11.921], [6.883, 3.196, 5.808], [1.117, 5.26, 11.68], [2.549, 4.694, 14.479], [3.531, 8.483, 6.081], [0.384, 3.845, 11.316], [0.426, 2.668, 5.048], [6.758, 6.68, 11.293], [5.512, 3.273, 8.203], [0.095, 1.511, 8.035], [10.403, 6.32, 11.463], [7.31, 7.956, 15.421], [2.23, 5.611, 10.46], [9.183, 5.936, 16.186], [6.562, 4.777, 5.678], [1.344, 10.082, 14.098], [9.642, 7.095, 13.908], [8.415, 10.26, 9.033], [9.449, 0.382, 7.937], [4.343, 6.039, 6.002], [8.344, 2.953, 5.2], [5.877, 0.379, 12.892], [5.657, 2.764, 9.719], [8.108, 7.465, 11.727], [0.892, 5.282, 6.873], [4.426, 1.811, 5.961], [4.299, 2.592, 7.384], [5.72, 2.302, 5.112], [7.733, 1.892, 23.139], [0.735, 2.903, 19.406], [2.48, 0.748, 23.558], [0.755, 8.165, 19.4], [4.232, 1.899, 23.139], [5.975, 1.811, 19.775], [9.493, 0.348, 18.211], [2.477, 6.002, 23.566], [0.73, 3.152, 21.56], [9.48, 8.442, 23.508], [7.757, 4.338, 18.089], [0.72, 9.497, 17.859], [4.214, 2.942, 19.453], [5.985, 0.748, 23.562], [2.452, 1.756, 19.593], [4.254, 4.212, 17.796], [0.651, 1.522, 17.759], [7.761, 2.892, 19.474], [6.014, 0.309, 16.199], [0.728, 5.677, 21.752], [4.228, 7.152, 23.136], [2.504, 0.318, 18.137], [9.481, 9.81, 22.03], [5.931, 5.506, 18.234], [7.706, 8.18, 19.439], [5.896, 4.306, 19.891], [9.572, 5.506, 18.211], [6.081, 9.542, 19.897], [9.478, 6.0, 23.569], [0.729, 1.895, 23.139], [5.982, 9.813, 22.033], [9.532, 1.761, 19.695], [5.98, 6.004, 23.566], [5.983, 7.006, 19.669], [9.422, 9.554, 19.823], [2.512, 4.319, 19.803], [7.733, 0.427, 21.741], [5.98, 3.19, 23.513], [9.481, 3.187, 23.522], [2.479, 9.816, 22.03], [2.477, 8.443, 23.502], [0.729, 8.403, 21.549], [7.731, 7.149, 23.138], [0.729, 0.43, 21.744], [9.48, 4.559, 22.047], [7.74, 3.15, 21.56], [5.976, 8.444, 23.508], [7.737, 1.481, 17.987], [4.231, 8.404, 21.55], [0.725, 4.27, 17.899], [2.481, 5.568, 18.062], [4.269, 6.742, 17.783], [2.967, 8.576, 15.795], [5.942, 0.376, 18.332], [2.373, 5.709, 15.754], [7.735, 8.399, 21.552], [4.229, 5.676, 21.753], [2.423, 9.529, 19.858], [4.234, 0.43, 21.746], [5.98, 4.564, 22.044], [2.482, 3.19, 23.514], [7.676, 9.459, 17.753], [9.548, 4.275, 19.91], [4.3, 1.571, 17.939], [0.728, 7.151, 23.136], [9.446, 7.029, 19.577], [4.217, 8.117, 19.415], [9.479, 0.743, 23.56], [0.765, 6.774, 17.844], [7.732, 5.676, 21.752], [2.477, 4.563, 22.042], [4.232, 3.152, 21.557], [4.58, 6.885, 15.144], [3.043, 9.989, 14.664], [4.568, 0.729, 13.79], [7.506, 9.868, 15.668], [4.25, 9.579, 18.068], [4.419, 2.57, 15.717], [7.592, 6.878, 17.807], [5.579, 9.706, 11.805], [8.906, 4.669, 9.97], [2.081, 3.218, 14.78], [6.402, 5.578, 16.064], [7.138, 10.424, 13.828], [2.747, 0.772, 16.063], [2.497, 6.997, 19.574], [4.135, 4.648, 14.091], [4.565, 3.88, 11.814], [0.496, 1.608, 15.182], [9.179, 0.112, 15.977], [0.636, 7.712, 15.591]]}, "run_times": ["melt and quench of 2 cells with the learned potential PET-MAD, 64 runs (163 atoms): 2,571 to 5,003 s each on 4 vCPUs (AMD EPYC, Intel Xeon).", "r²SCAN relaxation, 128 runs (163 atoms): 130 to 856 s each on 16 vCPUs (AMD EPYC, Intel Xeon).", "HSE06 single point, 4 runs (163 atoms): 419 to 709 s each on 16 vCPUs (AMD EPYC, Intel Xeon)."]}